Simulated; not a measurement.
{"formula": "ZrTi2Rh", "space_group": "Immm", "property": "orbital make-up of the electronic states", "method": {"name": "r²SCAN, with Löwdin's projections of the states", "program": "our DFT code", "known_error": "In our tests on 61 crystals, our DFT code and VASP agreed within 0.05 eV on a centre and 1 point on a share nine times in ten, but another choice of orbitals often changes a share by 10 to 60% of itself, and typically moves a centre by 0.1 eV, or by 0.3 for an early metal's d and 0.7 for a metal's p."}, "notes": ["Our DFT code projects the states on free atoms' orbitals, made orthogonal by Löwdin's method, and our own script averages over energy, so counts and shares are approximate.", "A shell's centre is the mean energy of the middle 80% of its filled states, over all its element's atoms, and its marks are the means around their 10% and 90% points. Its count includes its share of the bonds, so a formally empty shell has one too.", "Energies are from the Fermi level, and states are counted down to −12 eV, or −17 for Zr 4d and Ti 3d. A shell may have gaps between its marks, so its centre is a mean and needn't be a level. Weight in a distant band can pull a mark far out, and the centre too.", "Densities of states are of both spins, and are converged to about 5%, except beside narrow peaks and in dips. Those at the Fermi level are averaged over about 0.1 eV, so beside a steep edge they take in its tail.", "The rest of the states lies in shells that aren't named, such as most elements' outer s, or in no orbital, as between the atoms. Most metals' empty p shells aren't projected on, so their neighbours' counts and shares take in part of that weight.", "The remaining notes are on the crystal's structure and ground state.", "r²SCAN can give a metal moments that are too large, or that the real one lacks, and can choose the wrong order."], "caution": "The crystal's structure or ground state is in some doubt; see the notes after the results.", "values": {"filled_shells": {"Zr 4d": {"electrons_per_atom": 3.1, "centre_eV": -2.23, "lower_mark_eV": -4.1, "upper_mark_eV": -0.5}, "Ti 3d": {"electrons_per_atom": 2.9, "centre_eV": -1.33, "lower_mark_eV": -3.5, "upper_mark_eV": -0.2}, "Rh 4d": {"electrons_per_atom": 8.3, "centre_eV": -3.31, "lower_mark_eV": -4.2, "upper_mark_eV": -1.9}}, "states_at_the_fermi_level_per_eV_per_atom": 0.81, "mean_states_per_eV_per_atom_in_ranges_from_the_fermi_level": {"−1.5 to 0 eV": 1.0, "−0.3 to 0 eV": 0.97, "0 to 0.3 eV": 0.74, "0 to 1.5 eV": 1.2}, "shares_at_the_fermi_level_percent": {"Ti 3d": 56, "Zr 4d": 16, "Rh 4d": 11, "the rest": 17}, "states_at_the_fermi_level_per_eV_per_atom_of_its_element": {"Zr 4d": 0.53, "Ti 3d": 0.9, "Rh 4d": 0.37}}, "structure": {"cell": {"a": 3.265, "b": 4.453, "c": 9.527}, "sites": [["Zr", "2a", 0, 0, 0], ["Ti", "4j", 0.5, 0, 0.2664], ["Rh", "2c", 0.5, 0.5, 0]], "relaxed_in": "r²SCAN", "starting_structure": "a calculated one from the Alexandria database"}, "ground_state": {"method": "r²SCAN", "program": "our DFT code", "energy_above_hull_meV_per_atom": 83, "magnetic_order": "antiferromagnetic", "kind_of_order_is_decided_in_this_method": false}, "notes_on_the_results": {"notes": ["Within 1.5 eV of the Fermi level the density of states, per eV and atom and averaged over about 0.1 eV, is highest (1.77) at +0.80 eV. Within 1.5 eV of the Fermi level it is lowest (0.69) at −1.25 eV.", "The remaining notes are on the crystal's structure and ground state.", "The magnetic order is undecided, since the lowest states are too close to rank with confidence."]}, "run_times": {"this_property": ["Our DFT code, r²SCAN single point with density of states (8 atoms, 352 k-points, 2,100-point k-mesh for the density of states, spin-polarised): 43 s on 16 vCPUs (AMD EPYC)."]}}